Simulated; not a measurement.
{"formula": "Hf4FeGa3", "space_group": "Pmm2", "property": "plasma frequency and Fermi velocity", "method": {"name": "r²SCAN", "program": "The DFT code and BoltzTraP2 26.3.1", "known_error": "In our tests on 28 metals, its plasma frequencies missed the measured ones by 13% in the median and were mostly too high, most of all in the magnets Fe and FeSn, at 1.7 and 2.6 times the measured."}, "notes": ["BoltzTraP2 interpolated the bands from 845 irreducible k-points. The sums over the Fermi surface are at 300 K, without spin–orbit coupling. The plasma frequency is Drude's, unscreened. All electrons are taken to have one mean free path λ, which isn't calculated. Correlations that make electrons heavier are left out.", "These are the figures of the magnetic order that is given, and can change much with that order.", "The remaining notes are on the crystal's structure and ground state.", "r²SCAN puts the magnetic metals Cr, Fe and Co too low in energy beside many of their compounds, so one that has been made can seem unstable, most of all where that element is among its competing phases.", "r²SCAN can give a metal moments that are too large, or that the real one lacks, and can choose the wrong order."], "values": {"plasma_frequency_eV": 2.55, "rms_fermi_velocity_1e5_m_per_s": 2.67, "resistivity_times_mean_free_path_1e-16_ohm_m2": 22.7, "lowest_plasma_frequency_eV": 1.54, "highest_plasma_frequency_eV": 3.3, "resistivity_times_mean_free_path_along_best_axis_1e-16_ohm_m2": 14.5, "resistivity_times_mean_free_path_along_worst_axis_1e-16_ohm_m2": 46.3}, "structure": {"cell": {"a": 3.724, "b": 3.843, "c": 10.087}, "sites": [["Hf", "1a", 0, 0, 0], ["Hf", "1b", 0, 0.5, 0.3047], ["Hf", "1c", 0.5, 0, 0.5145], ["Hf", "1d", 0.5, 0.5, 0.7963], ["Fe", "1a", 0, 0, 0.7405], ["Ga", "1b", 0, 0.5, 0.579], ["Ga", "1c", 0.5, 0, 0.2351], ["Ga", "1d", 0.5, 0.5, 0.0778]], "relaxed_in": "r²SCAN", "starting_structure": "a calculated one from the Alexandria database"}, "ground_state": {"method": "r²SCAN", "program": "dft", "energy_above_hull_meV_per_atom": 92, "magnetic_order": "antiferromagnetic"}, "notes_on_the_results": {"notes": ["The plasma frequency is 3.30 eV along a, 2.50 along b and 1.54 along c, with a root mean square of 2.55. On their own k-mesh, these sums have 0.63 states per eV and atom at the Fermi level.", "The resistivity times λ is 14.5 × 10⁻¹⁶ Ω m² along a, 23.9 along b and 46.3 along c, with a harmonic mean of 22.7."]}, "run_times": {"this_property": ["r²SCAN single point with band energies, 8 runs (16 atoms, 300 k-points, spin-polarised): from 2.1 min (bands at 60 k-points) to 7.1 min (bands at 320 k-points) on 16 vCPUs (Intel Xeon), summing to 41 min.", "BoltzTraP2, band interpolation and Boltzmann transport, 4 runs (16 atoms, 20 bands): from 3 s (60 irreducible k-points) to 8 s (845 irreducible k-points) on 4 vCPUs (AMD EPYC), summing to 19 s.", "Together these used 11 vCPU-hours."]}}